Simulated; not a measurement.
{"formula": "Rb2PtH4", "space_group": "P4_2/mnm", "property": "spin–orbit splittings at the band edges", "method": {"name": "r²SCAN with spin–orbit coupling", "program": "dft", "known_error": "In our tests on 11 semiconductors with no atom heavier than tellurium, r²SCAN's split-off energies were typically 5% under the measured ones (in Carrier and Wei, arXiv:cond-mat/0403409), while its gaps are usually too narrow, and its spin splittings have had only one test against measurement (Sakano et al., arXiv:1205.3005)."}, "notes": ["The bands, and so the gap, were made self-consistent with spin–orbit coupling, with no atom moved.", "The crystal has an inversion, which with time reversal keeps every level twofold, so no band's spins are split.", "Coordinates of k are in the reciprocal axes of the conventional cell.", "The remaining notes are on the crystal's structure and ground state.", "The gap in r²SCAN is typically 20 to 30% too narrow, by our tests.", "With spin–orbit coupling a gap in r²SCAN is usually too narrow, so it needn't be nearer the real one than the gap without."], "structure": {"cell": {"a": 5.866, "c": 8.422}, "sites": [["Rb", "4d", 0, 0.5, 0.25], ["Pt", "2a", 0, 0, 0], ["H", "4e", 0, 0, 0.1957], ["H", "4f", 0.1988, 0.1988, 0]], "relaxed_in": "r²SCAN", "starting_structure": "a calculated one from the Materials Project"}, "values": {"r²SCAN_gap_without_the_coupling_eV": 3.64, "r²SCAN_gap_with_the_coupling_eV": 3.3, "valence_top_at": "Γ", "conduction_bottom_at": "near k = (0.31, 0.31, 0)", "valence_spin_splitting_meV": 0, "valence_spin_splitting_coefficient_α_eV_Å": 0, "conduction_spin_splitting_meV": 0, "conduction_spin_splitting_coefficient_α_eV_Å": 0}, "ground_state": {"method": "r²SCAN", "program": "dft", "energy_above_hull_meV_per_atom": 0, "magnetic_order": "none"}, "notes_on_the_results": {"notes": ["Without the coupling, neither edge is a threefold level that lies clear of the other bands, so no split-off energy is given."]}, "run_times": {"this_property": ["r²SCAN+SOC single point with band energies (14 atoms, 36 k-points, with a search for the band edges over many further k-points): 7 s on 16 vCPUs (AMD EPYC)."]}}